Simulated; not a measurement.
{"formula": "Zr3RhC", "space_group": "Cmcm", "property": "relaxed structure and formation energy", "method": {"name": "r²SCAN", "program": "dft", "known_error": "On alloys and other crystals with few anions or none in our tests, it missed measured formation enthalpies by 0.05 eV per atom and volumes by 1.5% on average. Its competing phases and elements may have used any of our builds. Put on one zero, their energies agreed within 0.13 meV per atom in nine of ten, but about one magnetic run in fifty ended in another state."}, "notes": ["A learned potential took the relaxation's first steps, and DFT finished it. No distortion of lower symmetry was looked for, except any that an order of spins or orbitals brings, so the crystal may be unstable against one.", "The hull is built from a list of measured and predicted phases of these elements, in the same method. Most of those were relaxed by a learned potential and then loosely by DFT, which in a few left the potential's cell as it was.", "In our tests the cohesive energies of 22 transition metals missed by 0.4 eV per atom on average, and a compound carries its elements' errors in proportion.", "The states at the Fermi level are averaged over about 0.1 eV.", "A label such as Zr1 counts that element's sites, in the structure's order.", "The formation energy is relative to ω-Zr (lower in r²SCAN than its usual form), fcc Rh and graphite.", "Our list of phases has no other structure of this formula, so none was compared."], "structure": {"cell": {"a": 3.323, "b": 11.698, "c": 8.929}, "sites": [["Zr", "4c", 0, 0.061, 0.25], ["Zr", "8f", 0, 0.3712, 0.0611], ["Rh", "4c", 0, 0.7475, 0.25], ["C", "4a", 0, 0, 0]], "relaxed_in": "r²SCAN", "before_relaxation": {"source": "a calculated one from the Open Quantum Materials Database", "space_group": "Cmcm", "cell": {"a": 3.327, "b": 11.778, "c": 8.933}, "sites": [["Zr", "4c", 0, 0.0584, 0.25], ["Zr", "8f", 0, 0.3711, 0.0581], ["Rh", "4c", 0, 0.7474, 0.25], ["C", "4a", 0, 0, 0]]}}, "values": {"formation_energy_eV_per_atom": -0.764, "energy_above_hull_meV_per_atom": 30, "cohesive_energy_eV_per_atom": 6.79, "band_gap_eV": 0.0, "states_at_fermi_level_per_eV_per_atom": 0.91, "unenhanced_sommerfeld_coefficient_mJ_per_K2_per_mol_of_atoms": 2.14, "density_g_per_cm3": 7.44, "volume_Å3_per_atom": 17.35, "magnetic_order": "none", "dimensions_of_bonding": 3, "is_polar": false, "nearest_neighbours_Å": {"Zr–C": 2.31, "Zr–Rh": 2.74}, "neighbours": {"Zr1": "2 C at 2.34 Å (145° apart), 2 Rh at 2.74 Å and 10 Zr (4 at 3.25, 2 at 3.32 and 4 at 3.33 Å)", "Zr2": "2 C at 2.31 Å (92° apart), 3 Rh (2 at 2.77 and 1 at 3.11 Å) and 10 Zr at 3.20 to 3.46 Å", "Rh": "8 Zr (2 at 2.74, 4 at 2.77 and 2 at 3.11 Å)", "C": "6 Zr (4 at 2.31 and 2 at 2.34 Å) [CZr₆ octahedron]"}, "shortest_distances_of_other_pairs_Å": {"Rh–Rh": 3.32}, "lowest_mixture_of_other_formulas": [{"formula": "Zr3C2", "space_group": "Fddd", "share_of_atoms": 0.5, "formation_energy_eV_per_atom": -0.885, "structure_is_from": "OQMD"}, {"formula": "Zr7Rh3", "space_group": "P6_3mc", "share_of_atoms": 0.25, "formation_energy_eV_per_atom": -0.532, "structure_is_from": "Alexandria"}, {"formula": "ZrRh", "space_group": "Pnma", "share_of_atoms": 0.25, "formation_energy_eV_per_atom": -0.871, "structure_is_from": "the Materials Project"}], "energy_above_that_mixture_meV_per_atom": 30}, "notes_on_the_results": {"notes": ["The relaxed crystal is itself among the listed phases, one built by analogy with a form of Zr₃PdC.", "No lower state came from starting with parallel or opposed spins."]}, "run_times": {"relaxation_and_ground_state": ["The learned potential PET-MAD, first guess at the structure, which DFT may not use (10 atoms): 9 s on 4 vCPUs (Intel Xeon).", "r²SCAN single point, 16 runs (10 atoms): from 11 s (180 k-points, light settings) to 38 s (180 k-points, spin-polarised, light settings) on 4 vCPUs (AMD EPYC), summing to 7.0 min.", "r²SCAN single point, 4 runs (spin-polarised, light settings): from 11 s (10 atoms, 180 k-points) to 23 s (20 atoms, 96 k-points) on 16 vCPUs, summing to 65 s.", "r²SCAN relaxation (10 atoms, 288 k-points, 6 steps): 13 s on 16 vCPUs (AMD EPYC).", "r²SCAN single point with band energies (10 atoms, 288 k-points, bands at 242 k-points): 12 s on 16 vCPUs (AMD EPYC).", "Together these used 52 vCPU-minutes."]}}